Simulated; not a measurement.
{"formula": "HoFe2Ge2", "space_group": "I4/mmm", "property": "plasma frequency and Fermi velocity", "method": {"name": "r²SCAN", "program": "Our DFT code and BoltzTraP2 26.3.1", "known_error": "In our tests on 28 metals, its plasma frequencies missed the measured ones by 13% in the median and were mostly too high, most of all in the magnets Fe and FeSn, at 1.7 and 2.6 times the measured."}, "notes": ["BoltzTraP2 interpolated the bands from 556 irreducible k-points. The sums over the Fermi surface are at 300 K, without spin–orbit coupling. The plasma frequency is Drude's, unscreened. All electrons are taken to have one mean free path λ, which isn't calculated. Correlations that make electrons heavier are left out.", "These are the figures of the magnetic order that is given, and can change much with that order.", "The remaining notes are on the crystal's structure and ground state.", "Ho is calculated as trivalent, with its 4f electrons held in the core, so their moment and levels are left out. Its PAW file is pslibrary's, regenerated with an added f projector that was set by agreement with VASP.", "r²SCAN can give a metal moments that are too large, or that the real one lacks, and can choose the wrong order."], "structure": {"cell": {"a": 3.899, "c": 10.855}, "sites": [["Ho", "2a", 0, 0, 0], ["Fe", "4d", 0, 0.5, 0.25], ["Ge", "4e", 0, 0, 0.3864]], "relaxed_in": "r²SCAN", "starting_structure": "a calculated one from the Materials Project"}, "values": {"plasma_frequency_eV": 3.96, "rms_fermi_velocity_1e5_m_per_s": 5.73, "resistivity_times_mean_free_path_1e-16_ohm_m2": 19.9, "lowest_plasma_frequency_eV": 3.74, "highest_plasma_frequency_eV": 4.37, "resistivity_times_mean_free_path_along_best_axis_1e-16_ohm_m2": 18.9, "resistivity_times_mean_free_path_along_worst_axis_1e-16_ohm_m2": 20.5, "spin_polarisation_of_current_percent": 65}, "ground_state": {"method": "r²SCAN", "program": "our DFT code", "energy_above_hull_meV_per_atom": 0, "magnetic_order_without_4f_moments": "ferromagnetic"}, "notes_on_the_results": {"notes": ["The plasma frequency is 3.74 eV in the ab plane and 4.37 along c, with a root mean square of 3.96.", "The resistivity times λ is 20.5 × 10⁻¹⁶ Ω m² in the ab plane and 18.9 along c, with a harmonic mean of 19.9.", "The mean plasma frequency is 3.60 eV for the majority spin and 1.65 eV for the minority spin, which add in squares. In these sums the two spins have 0.14 and 0.16 states per eV and atom, with root-mean-square velocities of 7.55 and 3.31 × 10⁵ m/s. With one relaxation time, the current's spin polarisation is 65%, in favour of the majority spin."]}, "run_times": {"this_property": ["Our DFT code, r²SCAN single point with band energies (5 atoms, 1,568 k-points, bands at 89 k-points, spin-polarised): 25 s on 4 vCPUs (AMD EPYC).", "Our DFT code, r²SCAN single point with band energies, 4 runs (5 atoms, 1,568 k-points, spin-polarised): from 10 s (bands at 320 k-points) to 17 s (bands at 556 k-points) on 16 vCPUs (AMD EPYC), summing to 56 s.", "BoltzTraP2, band interpolation and Boltzmann transport, 3 runs (5 atoms, 7 bands): from 13 s (89 irreducible k-points) to 15 s (244 irreducible k-points) on 4 vCPUs (AMD EPYC), summing to 42 s.", "Together these used 19 vCPU-minutes."]}}